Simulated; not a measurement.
{"formula": "Ga5As2PS3", "space_group": "Pmm2", "property": "Pockels effect", "method": {"name": "r²SCAN perturbation theory for χ⁽²⁾, the Raman tensors, the Born charges and the vibrations at Γ, in a clamped cell at 0 K and at low optical frequency", "program": "The DFT code, with our own scripts for combining those by Veithen, Gonze and Ghosez's formula", "known_error": "In our tests on ten bulk crystals with gaps over 1.5 eV in r²SCAN, a main entry was typically 16% from the measured one and 0.6 to 1.3 times it, but three or four times off against films of AlN and GaN, and other entries were rougher."}, "notes": ["r is in Voigt's notation, with x, y and z along a, b and c. Symmetry gives the entries that aren't listed, and all change sign in the inverted crystal.", "Each largest value is over all polarisations of the light and directions of the field. The field's sense, which isn't given, is the one that makes r positive, and its parts' signs follow that.", "A field E changes the refractive index n by −n³rE/2.", "The remaining notes are on the crystal's structure and ground state.", "The gap in r²SCAN is typically 20 to 30% too narrow, by our tests."], "values": {"largest_r_pm_per_V": 2.49, "largest_n3r_pm_per_V": 53.6, "largest_n3r_over_the_permittivity_along_the_field_pm_per_V": 4.69, "of_the_largest_r": {"light_polarised": "at θ = 51° from z and φ = 0° from x", "field": "at θ = 59° from z and φ = 0° from x", "electrons_part_pm_per_V": 2.71, "ions_part_pm_per_V": -0.22, "clamped_permittivity_along_the_field": 11.7, "vibrations_that_give_most": [{"frequency_cm-1": 85, "part_pm_per_V": 0.28, "kinetic_energy": "61% on S and 37% on Ga"}, {"frequency_cm-1": 275, "part_pm_per_V": -0.21, "kinetic_energy": "51% on As and 48% on Ga"}, {"frequency_cm-1": 356, "part_pm_per_V": -0.14, "kinetic_energy": "75% on P and 25% on Ga"}]}, "of_the_largest_n3r_over_the_permittivity": {"light_polarised": "at θ = 56° from z and φ = 0° from x", "field": "at θ = 44° from z and φ = 0° from x", "refractive_index": 2.785, "r_pm_per_V": 2.42, "electrons_part_pm_per_V": 2.68, "ions_part_pm_per_V": -0.26, "clamped_permittivity_along_the_field": 11.1, "vibrations_that_give_most": [{"frequency_cm-1": 85, "part_pm_per_V": 0.21, "kinetic_energy": "61% on S and 37% on Ga"}, {"frequency_cm-1": 346, "part_pm_per_V": -0.17, "kinetic_energy": "68% on S, 17% on Ga and 15% on P"}]}, "r_pm_per_V": {"r51": -2.19, "r23": 1.99, "r13": -1.92, "r42": 1.91, "r33": -0.26}, "electrons_parts_pm_per_V": {"r51": -2.33, "r23": 2.43, "r13": -2.27, "r42": 2.36, "r33": -0.25}, "ions_parts_pm_per_V": {"r51": 0.14, "r23": -0.44, "r13": 0.35, "r42": -0.45, "r33": -0.01}, "refractive_indices_for_light_polarised": {"along a": 2.797, "along b": 2.721, "along c": 2.759}}, "structure": {"cell": {"a": 3.853, "b": 11.556, "c": 5.521}, "sites": [["Ga", "1a", 0, 0, 0], ["Ga", "2g", 0, 0.3448, 0.0127], ["Ga", "2h", 0.5, 0.1686, 0.4881], ["As", "2g", 0, 0.174, 0.7508], ["P", "1c", 0.5, 0, 0.2465], ["S", "1b", 0, 0.5, 0.7801], ["S", "2h", 0.5, 0.3373, 0.2628]], "relaxed_in": "r²SCAN", "starting_structure": "a calculated one, made by putting other elements into a structure from the Materials Project or the Crystallography Open Database and relaxing it with the learned potential PET-OMat"}, "ground_state": {"method": "r²SCAN", "program": "dft", "energy_above_hull_meV_per_atom": 17, "magnetic_order": "none"}, "notes_on_the_results": {"notes": ["The electrons' response keeps r²SCAN's own gap, which is about 1.6 eV on its k-mesh, though a mesh can miss the band edges. The cell is clamped, as above its acoustic resonances, so the part that a piezoelectric strain adds is left out.", "The product n³r is largest for about the same light and field as r."]}, "run_times": {"this_property": ["r²SCAN DFPT Raman tensors and χ⁽²⁾ with their ground state (11 atoms, 48 k-points, 700-point k-mesh for the density and further k-points of its own for the field's response): 7.6 min on 16 vCPUs (AMD EPYC).", "r²SCAN DFPT Γ-point phonons, permittivity and Born charges with their ground state (11 atoms, 64 k-points, 512-point k-mesh for the density and further k-points of its own for the field's response): 95 s on 16 vCPUs (AMD EPYC).", "Together these used 2.4 vCPU-hours."]}}